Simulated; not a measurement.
{"formula": "Li2H2Te", "space_group": "Immm", "property": "effective masses", "method": {"name": "r²SCAN without spin–orbit coupling or phonons, as the bare bands' conductivity masses, averaged over each edge's carriers at 300 K", "program": "The DFT code and BoltzTraP2 26.3.1", "known_error": "In our tests against HSE06 with spin–orbit coupling, r²SCAN's mean masses were 8% off for the electrons of 12 semiconductors and 13% off for the holes of nine, which were mostly too light."}, "notes": ["A carrier's mass is the harmonic mean over directions.", "The distance to the next band is the least at one k-point, among the states within 0.1 eV of the edge.", "Spin–orbit coupling on its heavy atoms can change the masses markedly.", "Coordinates of k are in the reciprocal axes of the conventional cell.", "The remaining notes are on the crystal's structure and ground state.", "The gap in r²SCAN is typically 20 to 30% too narrow, by our tests.", "With spin–orbit coupling a gap in r²SCAN is usually too narrow, so it needn't be nearer the real one than the gap without."], "values": {"electron_mass_mₑ": 0.38, "electron_masses_by_direction_mₑ": {"along a": 0.2, "along b": 0.53, "along c": 0.86}, "electron_density_of_states_mass_mₑ": 0.73, "effective_density_of_conduction_states_at_300_K_per_cm3": 1.6e+19, "conduction_bottom_at": "zone-boundary point k = (0, 0.5, 0.5)", "distance_to_the_next_conduction_band_eV": 0.96, "hole_mass_mₑ": 1.0, "hole_masses_by_direction_mₑ": {"along a": 0.57, "along c": 0.98, "along b": 4.5}, "hole_density_of_states_mass_mₑ": 1.4, "effective_density_of_valence_states_at_300_K_per_cm3": 4.2e+19, "valence_top_at": "Γ", "distance_to_the_next_valence_band_eV": 0.07}, "structure": {"cell": {"a": 4.641, "b": 4.827, "c": 6.797}, "sites": [["Li", "4i", 0, 0, 0.2582], ["H", "4g", 0, 0.4226, 0], ["Te", "2b", 0, 0.5, 0.5]], "relaxed_in": "r²SCAN", "starting_structure": "a calculated one from the Alexandria database"}, "ground_state": {"method": "r²SCAN", "program": "dft", "energy_above_hull_meV_per_atom": 74, "magnetic_order": "none"}, "run_times": {"this_property": ["r²SCAN single point with band energies, 5 runs (5 atoms, 5×5×5 k-mesh): from 4 s (bands at 125 k-points) to 6 s (bands at 320 k-points) on 4 vCPUs (Intel Xeon), summing to 26 s.", "BoltzTraP2, band interpolation and Boltzmann transport (5 atoms, 5 bands, 636 irreducible k-points): 17 s on 4 vCPUs (AMD EPYC).", "Together these used 2.9 vCPU-minutes."]}}